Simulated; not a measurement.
{"formula": "La2Pt6Si", "space_group": "P-3m1", "property": "electric field gradients and quadrupole couplings", "method": {"name": "r²SCAN", "program": "dft", "known_error": "These runs use's own PAW data, which differ from the ground state's."}, "notes": ["The gradients are for atoms at rest. Vzz is the tensor's principal value of largest size. A coupling is the size of eQVzz/h, for the isotope's tabulated quadrupole moment Q (Stone, IAEA, INDC(NDS)-0833, 2021).", "Spin–orbit coupling is left out, which can move the gradients at and beside Pt. In our tests it moved some heavy elements' by next to nothing, and Bi's in Bi₂Se₃ by over half.", "We haven't compared a gradient at Pt with measurement, so the known error doesn't cover it."], "caution": "Some of these results are doubtful; see the notes after them.", "structure": {"cell": {"a": 5.733, "c": 5.928}, "sites": [["La", "2d", "1/3", "2/3", 0.1714], ["Pt", "6i", 0.1695, 0.8305, 0.6981], ["Si", "1a", 0, 0, 0]], "relaxed_in": "r²SCAN", "starting_structure": "a calculated one from the Open Quantum Materials Database"}, "values": {"sites": {"La": {"Vzz_1e21_V_per_m2": 0.79, "asymmetry": 0.0, "isotope": "139La", "quadrupole_coupling_size_MHz": 3.92, "highest_NQR_line_MHz": 0.84}, "Pt": {"Vzz_1e21_V_per_m2": -20.2, "asymmetry": 0.5, "Vzz_axis": "at 52° to its shortest bond (to Si)"}, "Si": {"Vzz_1e21_V_per_m2": -2.63, "asymmetry": 0.0}}}, "ground_state": {"method": "r²SCAN", "program": "dft", "energy_above_hull_meV_per_atom": 42, "magnetic_order": "none"}, "notes_on_the_results": {"notes": ["By Löwdin's projections in the DFT code, Pt's d orbitals hold 9.01 electrons, and dxy + dx²−y² − (dxz + dyz)/2 − dz² is +0.05, with z along the axis of Vzz. These counts move charge from anions to cations, so they compare only between sites with like neighbours, and to about 0.03 electron. A positive imbalance makes Vzz more positive, but uneven p orbitals, which aren't counted, often outweigh it.", "The gradient at Pt is what is left of large parts that cancel.", "At La and Si, a coarser mesh of k-points may change the gradient by up to a quarter, or by 0.04 × 10²¹ V/m² where it is small."]}, "run_times": {"this_property": ["r²SCAN single point with electric field gradients (9 atoms, 14×14×14 k-mesh): 94 s on 4 vCPUs (Intel Xeon).", "r²SCAN single point with electric field gradients on a coarser k-mesh as a check (9 atoms, 11×11×11 k-mesh): 1.9 min on 4 vCPUs (Intel Xeon).", "r²SCAN single point (9 atoms, 675 k-points): 23 s on 4 vCPUs (AMD EPYC).", "Together these used 16 vCPU-minutes."]}}